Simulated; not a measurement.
{"formula": "Zn3Sb4O6F6", "space_group": "I-43m", "property": "large polarons", "method": {"name": "r²SCAN, by Fröhlich's model and Feynman's solution of it, from the band masses, the Born charges and the vibrations at Γ", "program": "dft", "known_error": "In our tests on six simple semiconductors and halides, the electrons' coupling lay within 20% of the value that follows from measurements in five (listed by Devreese, arXiv:cond-mat/0004497) and was half of it in CuCl (whose measured phonon we took from memory), and holes, edges of d or f bands and compounds of Pb, Bi or Po weren't tested."}, "notes": ["Spin–orbit coupling is left out. Where the edge is made of the p, d or f levels of Sb, it can change a mass severalfold, and the other values change with the mass.", "Masses are in electron masses, at the polar phonons' energy from each band edge, and α is the Fröhlich coupling. The model leaves out short-range forces, which can trap a carrier whatever its α.", "The remaining notes are on the crystal's structure and ground state.", "The gap in r²SCAN is typically 20 to 30% too narrow, by our tests."], "caution": "Some of these results are doubtful; see the notes after them.", "values": {"electron_frohlich_coupling": null, "electron_polaron_binding_meV": null, "electron_polaron_mass_m_e": null, "hole_frohlich_coupling": null, "hole_polaron_binding_meV": null, "hole_polaron_mass_m_e": null, "mean_longitudinal_polar_phonon_meV": null}, "structure": {"cell": {"a": 8.166}, "sites": [["Zn", "6b", 0, 0.5, 0.5], ["Sb", "8c", 0.1608, 0.1608, 0.1608], ["O", "12e", 0.2498, 0, 0], ["F", "12d", 0.25, 0.5, 0]], "relaxed_in": "r²SCAN", "starting_structure": "a measured one from the Crystallography Open Database"}, "ground_state": {"method": "r²SCAN", "program": "dft", "energy_above_hull_meV_per_atom": 0, "magnetic_order": "none"}, "notes_on_the_results": {"notes": ["A vibration at Γ is imaginary, at 40i cm⁻¹, so the crystal would distort. That vibration's kinetic energy is 57% F, 29% Sb and 13% O.", "ε∞ is 3.48. What follows is for the undistorted crystal, and leaves out any vibration that stays imaginary with the long wave's own field. By the others, 1/ε∞ − 1/ε₀, as a mean over directions, is 0.221. The longitudinal polar modes that screen most lie between 21 and 96 meV. One mean stands for them only roughly. Of all this, only ε∞ counts as a value.", "Electrons, at H: the conductivity mass is 0.57, and α uses ⟨√m⟩² = 0.57, over 2 bands. Summed over the polar modes, α is 3.14, and with a mean phonon of 42 meV the length √(ħ/2mω) is 12.7 Å. The polaron is bound by 136 meV, and its mass is 1.1. The bands' mixing, which is left out, would make the polaron heavier. None of these numbers for the electrons counts as a value, since the crystal would distort.", "Holes, at Γ: the conductivity mass is 1.2, and α uses ⟨√m⟩² = 2.2, over 2 bands. Summed over the polar modes, α is 6.25, and with a mean phonon of 42 meV the length √(ħ/2mω) is 6.4 Å. The polaron is bound by 293 meV, and its mass is 7.8. The bands' mixing, which is left out, would make the polaron heavier. By direction and band, the masses run from about 1.5 to 15 or more, so one mass stands for them only roughly. The polaron's binding and mass are unsure, since so strongly coupled a carrier may well trap itself and hop, which a large polaron's model doesn't describe. None of these numbers for the holes counts as a value, since the crystal would distort, and since their band is so far from a parabola that the fitted conductivity mass may be far too light, and since in r²SCAN another valley, or a flat stretch of the band, lies within 0.05 eV of their edge, and the model leaves that out."]}, "run_times": {"this_property": ["r²SCAN DFPT Γ-point phonons, permittivity and Born charges with their ground state (19 atoms, 32 k-points, 128-point k-mesh for the field's response in a reduced basis): 4.2 min on 16 vCPUs (Intel Xeon).", "r²SCAN single point with band energies, 2 runs (19 atoms, 32 k-points, bands at 49 k-points): 12 s each on 16 vCPUs (AMD EPYC).", "r²SCAN single point with band energies, 2 runs (19 atoms, 32 k-points, bands at 2 k-points): 7 to 13 s each on 4 vCPUs (AMD EPYC).", "Together these used 74 vCPU-minutes."]}}